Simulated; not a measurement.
{"material": "RuO₂ on ZnO(10-10)", "family": "contacts to zinc oxide and gallium oxide", "design": {"semiconductor": "ZnO", "face": "(10-10)", "contact": "RuO2"}, "name": "RuO₂ on ZnO(10-10)", "semiconductor": "ZnO", "semiconductor_face": "(10-10)", "contact": "RuO2", "contact_structure": "rutile type", "contact_space_group": "P4_2/mnm", "spin": "none, so any magnetic order is left out", "terminating_element": null, "segregated_element": null, "method": "Periodic cells of alternating semiconductor and contact, each with two interfaces and its own orientation of the contact, which takes the strain. The learned potential PET-MAD chose each cell's endings and arrangement. Our DFT code then relaxed all but the semiconductor's middle in r²SCAN (PAW, 480 eV). A barrier joins r²SCAN's Fermi level to the bulk's HSE06 band edges through the electrostatic potential in that middle, with spin–orbit coupling in the valence edge. It and the interface energy are means of the cell's two interfaces. The interface energy is against the bulk semiconductor and the strained contact, whose strain energy is the learned potential's, at the chemical potentials given, and against the pure element for any added atoms. A relaxation has settled once its forces are under 0.12 eV/Å and the next step promises under 0.03 eV, or once they are under 0.35 eV/Å and two steps have gained under 0.03 eV.", "check_against_measurements": {"summary": "This method failed its comparison with measurements on such contacts. Against published electron barriers of 28 contacts on ZnO and β-Ga₂O₃, it was 0.57 eV off (root mean square), and 0.28 eV too low on average. The difference between two contacts was 0.75 eV off, which is worse than the 0.25 eV of predicting none, as it makes barriers vary with the metal far more than measured ones do. Compounds and interface energies are unchecked. That comparison came before the search was made to favour stoichiometric faces, and a rerun of most of its cases was still worse than predicting none. The calculated gaps of ZnO and β-Ga₂O₃ are only 2.50 and 4.19 eV, against a measured 3.35 (as quoted in Allen's thesis, University of Canterbury, 2008) and 4.88 (as quoted by Mock et al., Physical Review B 96, 245205, 2017), so hole barriers are probably too low. So these values are this method's, and aren't known to be a real contact's.", "properties": {}}, "notes": ["with one cell, the barrier is that of the arrangement found, and another search could give a different one", "every interface is clean and at 0 K; the search lets the outer 3 to 4 Å of each crystal mix, which for a reactive metal can take up most or all of the contact, as that may be only 11 Å thick", "the search is short and can miss the lowest arrangement, and the barriers have no image lowering or band bending", "the k-mesh is shifted to leave out the zone's centre, so states at a band's very edge aren't sampled; a negative barrier means that the Fermi level lies in the band, and its size is rough", "VASP supplied the band edges' small steps from the k-mesh to the true extrema, and the spin–orbit shift"], "electron_barrier_eV": 0.8, "hole_barrier_eV": 1.7, "hse06_band_gap_eV": 2.5, "interface_energy_J_per_m2": 0.92, "values_are": "means over the cells", "cells_without_a_result": 0, "barrier_standard_error_eV": 0.27, "barrier_standard_error_is": "from the 0.27 eV by which such a contact's cells usually scatter", "chemical_potentials_against_the_elements_eV": {"Zn": -2.39, "O": -0.89, "Ru": -1.77}, "cells": [{"contact_face": "(210)", "contact_strains_percent": [4.3, 4.2], "area_angstrom2": 67.7, "formula": "O112Ru24Zn64", "electron_barrier_eV": 0.8, "hole_barrier_eV": 1.7, "interface_energy_J_per_m2": 0.92, "rough_electron_barriers_at_the_semiconductors_upper_and_lower_faces_from_the_field_in_its_middle_eV": [0.97, 0.63], "k_mesh": [4, 4, 1], "largest_force_eV_per_angstrom": 0.086, "relaxation_settled": true, "thickest_mixed_layer_angstrom": 0.0, "contact_atoms": 72, "contact_atoms_over_3.6_angstrom_from_the_semiconductors": 36, "structure_from_the_learned_potential": {"lattice_angstrom": [[6.478, 0.0, 0.0], [0.0, 10.451, 0.0], [3.007, 0.667, 33.845]], "species": ["O", "O", "O", "O", "Ru", "Ru", "O", "O", "O", "O", "Ru", "Ru", "O", "O", "O", "O", "Ru", "Ru", "O", "O", "O", "O", "Zn", "Zn", "Zn", "Zn", "O", "O", "O", "O", "Zn", "Zn", "Zn", "Zn", "O", "O", "Zn", "Zn", "O", "O", "O", "O", "Zn", "Zn", "O", "O", "Zn", "Zn", "O", "O", "Zn", "Zn", "O", "O", "Zn", "Zn", "Zn", "O", "Zn", "O", "Zn", "O", "Zn", "O", "Zn", "O", "Zn", "O", "Zn", "O", "Zn", "O", "Zn", "O", "Zn", "O", "Zn", "O", "Zn", "O", "Zn", "O", "Zn", "O", "Zn", "O", "Zn", "O", "Zn", "O", "Zn", "O", "Zn", "O", "Zn", "O", "Zn", "O", "Zn", "O", "Zn", "O", "Zn", "O", "Zn", "O", "Zn", "O", "Zn", "O", "Zn", "O", "Zn", "O", "Zn", "O", "Zn", "O", "Zn", "O", "Zn", "Zn", "O", "O", "Zn", "Zn", "O", "O", "O", "O", "Zn", "Zn", "O", "O", "Zn", "Zn", "O", "O", "Zn", "Zn", "Zn", "Zn", "O", "O", "O", "O", "O", "O", "Zn", "Zn", "Ru", "Ru", "O", "O", "O", "O", "O", "O", "Ru", "Ru", "O", "O", "Ru", "Ru", "O", "O", "O", "O", "Ru", "Ru", "O", "O", "O", "O", "Ru", "Ru", "O", "O", "O", "O", "Ru", "Ru", "O", "O", "O", "O", "Ru", "Ru", "O", "O", "O", "O", "Ru", "Ru", "O", "O", "O", "O", "Ru", "Ru"], "cartesian_positions_angstrom": [[5.784, 7.384, -14.812], [2.545, 7.384, -14.812], [4.247, 1.53, -14.41], [1.008, 1.53, -14.41], [0.918, 8.557, -14.444], [4.157, 8.557, -14.444], [0.978, 4.992, -14.052], [4.217, 4.992, -14.052], [2.562, 9.692, -13.994], [5.801, 9.692, -13.994], [5.862, 1.078, -13.299], [2.623, 1.078, -13.299], [2.662, 2.981, -12.73], [5.901, 2.981, -12.73], [0.815, 7.848, -12.682], [4.054, 7.848, -12.682], [4.289, 4.1, -12.356], [1.05, 4.1, -12.356], [1.045, 0.666, -12.17], [4.283, 0.666, -12.17], [5.849, 5.312, -11.805], [2.61, 5.312, -11.805], [5.668, 7.341, -11.878], [2.43, 7.341, -11.878], [1.481, 10.35, -10.426], [4.72, 10.35, -10.426], [4.583, 3.341, -10.363], [1.344, 3.341, -10.363], [5.143, 8.4, -10.213], [1.904, 8.4, -10.213], [5.076, 5.2, -9.922], [1.837, 5.2, -9.922], [6.244, 2.548, -9.529], [3.005, 2.548, -9.529], [6.327, 0.586, -9.439], [3.088, 0.586, -9.439], [0.283, 7.901, -9.223], [3.522, 7.901, -9.223], [0.227, 5.925, -9.146], [3.466, 5.925, -9.146], [6.391, 3.211, -7.59], [3.152, 3.211, -7.59], [6.425, 0.043, -7.532], [3.187, 0.043, -7.532], [0.072, 8.516, -7.39], [3.311, 8.516, -7.39], [0.061, 5.173, -7.334], [3.3, 5.173, -7.334], [1.57, 0.641, -6.571], [4.808, 0.641, -6.571], [4.781, 2.612, -6.605], [1.543, 2.612, -6.604], [1.682, 5.86, -6.473], [4.92, 5.86, -6.473], [1.692, 7.849, -6.495], [4.931, 7.849, -6.495], [4.856, 0.024, -4.691], [4.864, 8.492, -4.643], [4.86, 5.206, -4.623], [4.85, 3.23, -4.714], [1.617, 0.024, -4.691], [1.625, 8.492, -4.643], [1.621, 5.206, -4.623], [1.611, 3.23, -4.714], [3.239, 7.846, -3.74], [3.239, 5.866, -3.74], [3.239, 2.62, -3.74], [3.239, 0.64, -3.74], [6.478, 7.846, -3.74], [6.478, 5.866, -3.74], [6.478, 2.62, -3.74], [6.478, 0.64, -3.74], [6.478, 0.008, -1.87], [6.478, 8.479, -1.87], [6.478, 5.233, -1.87], [6.478, 3.253, -1.87], [3.239, 0.008, -1.87], [3.239, 8.479, -1.87], [3.239, 5.233, -1.87], [3.239, 3.253, -1.87], [4.858, 7.846, -0.935], [4.858, 5.866, -0.935], [4.858, 2.62, -0.935], [4.858, 0.64, -0.935], [1.619, 7.846, -0.935], [1.619, 5.866, -0.935], [1.619, 2.62, -0.935], [1.619, 0.64, -0.935], [1.619, 0.008, 0.935], [1.619, 8.479, 0.935], [1.619, 5.233, 0.935], [1.619, 3.253, 0.935], [4.858, 0.008, 0.935], [4.858, 8.479, 0.935], [4.858, 5.233, 0.935], [4.858, 3.253, 0.935], [6.478, 7.846, 1.87], [6.478, 5.866, 1.87], [6.478, 2.62, 1.87], [6.478, 0.64, 1.87], [3.239, 7.846, 1.87], [3.239, 5.866, 1.87], [3.239, 2.62, 1.87], [3.239, 0.64, 1.87], [3.239, 0.008, 3.74], [3.239, 8.479, 3.74], [3.239, 5.233, 3.74], [3.239, 3.253, 3.74], [6.478, 0.008, 3.74], [6.478, 8.479, 3.74], [6.478, 5.233, 3.74], [6.478, 3.253, 3.74], [1.618, 7.84, 4.645], [1.61, 5.86, 4.666], [1.625, 2.636, 4.714], [1.626, 0.657, 4.643], [4.857, 7.84, 4.645], [4.849, 5.86, 4.666], [4.864, 2.636, 4.714], [4.865, 0.657, 4.643], [1.508, 5.226, 6.527], [4.747, 5.226, 6.527], [4.788, 8.495, 6.487], [1.55, 8.495, 6.487], [4.945, 10.479, 6.512], [1.706, 10.479, 6.512], [4.949, 3.262, 6.61], [1.711, 3.262, 6.61], [3.33, 0.689, 7.388], [0.091, 0.689, 7.388], [6.41, 7.854, 7.392], [3.171, 7.854, 7.392], [3.122, 5.866, 7.45], [6.361, 5.866, 7.45], [3.341, 2.643, 7.59], [0.102, 2.643, 7.59], [6.241, 8.679, 9.163], [3.002, 8.679, 9.163], [2.878, 5.246, 9.31], [6.117, 5.246, 9.31], [3.478, 0.137, 9.296], [0.239, 0.137, 9.296], [3.598, 3.28, 9.506], [0.359, 3.28, 9.506], [5.111, 0.97, 9.927], [1.872, 0.97, 9.927], [4.461, 6.122, 10.068], [1.222, 6.122, 10.069], [4.644, 8.069, 10.082], [1.405, 8.069, 10.082], [2.092, 2.648, 10.794], [5.33, 2.648, 10.794], [5.628, 4.409, 11.598], [2.39, 4.409, 11.598], [4.054, 8.9, 11.765], [0.815, 8.9, 11.765], [0.502, 2.138, 11.876], [3.741, 2.138, 11.876], [4.092, 5.556, 12.025], [0.853, 5.556, 12.025], [2.45, 6.714, 12.402], [5.689, 6.714, 12.402], [2.404, 8.651, 12.909], [5.643, 8.651, 12.909], [2.322, 0.133, 13.278], [5.561, 0.133, 13.278], [3.986, 4.767, 13.759], [0.747, 4.767, 13.759], [3.892, 1.31, 13.675], [0.653, 1.31, 13.675], [0.787, 8.239, 14.04], [4.026, 8.239, 14.04], [5.535, 2.441, 14.151], [2.296, 2.441, 14.151], [5.591, 4.308, 14.833], [2.352, 4.308, 14.833], [5.611, 6.22, 15.38], [2.372, 6.22, 15.38], [3.961, 0.467, 15.44], [0.722, 0.467, 15.44], [4.0, 7.376, 15.784], [0.762, 7.376, 15.784], [3.974, 3.863, 15.933], [0.736, 3.863, 15.933], [5.611, 8.539, 16.156], [2.372, 8.539, 16.156], [5.592, 0.035, 16.561], [2.353, 0.035, 16.561], [5.606, 1.904, 17.203], [2.367, 1.904, 17.203], [3.977, 6.504, 17.53], [0.738, 6.504, 17.53], [3.996, 3.034, 17.684], [0.757, 3.034, 17.684], [3.965, 10.051, 17.671], [0.726, 10.051, 17.671], [5.608, 4.175, 18.13], [2.369, 4.175, 18.13], [5.593, 6.094, 18.644], [2.354, 6.094, 18.644]]}, "structure_relaxed_in_r2scan": {"lattice_angstrom": [[6.478, 0.0, 0.0], [0.0, 10.451, 0.0], [3.011, 0.651, 33.816]], "species": ["O", "O", "O", "O", "Ru", "Ru", "O", "O", "O", "O", "Ru", "Ru", "O", "O", "O", "O", "Ru", "Ru", "O", "O", "O", "O", "Zn", "Zn", "Zn", "Zn", "O", "O", "O", "O", "Zn", "Zn", "Zn", "Zn", "O", "O", "Zn", "Zn", "O", "O", "O", "O", "Zn", "Zn", "O", "O", "Zn", "Zn", "O", "O", "Zn", "Zn", "O", "O", "Zn", "Zn", "Zn", "O", "Zn", "O", "Zn", "O", "Zn", "O", "Zn", "O", "Zn", "O", "Zn", "O", "Zn", "O", "Zn", "O", "Zn", "O", "Zn", "O", "Zn", "O", "Zn", "O", "Zn", "O", "Zn", "O", "Zn", "O", "Zn", "O", "Zn", "O", "Zn", "O", "Zn", "O", "Zn", "O", "Zn", "O", "Zn", "O", "Zn", "O", "Zn", "O", "Zn", "O", "Zn", "O", "Zn", "O", "Zn", "O", "Zn", "O", "Zn", "O", "Zn", "O", "Zn", "Zn", "O", "O", "Zn", "Zn", "O", "O", "O", "O", "Zn", "Zn", "O", "O", "Zn", "Zn", "O", "O", "Zn", "Zn", "Zn", "Zn", "O", "O", "O", "O", "O", "O", "Zn", "Zn", "Ru", "Ru", "O", "O", "O", "O", "O", "O", "Ru", "Ru", "O", "O", "Ru", "Ru", "O", "O", "O", "O", "Ru", "Ru", "O", "O", "O", "O", "Ru", "Ru", "O", "O", "O", "O", "Ru", "Ru", "O", "O", "O", "O", "Ru", "Ru", "O", "O", "O", "O", "Ru", "Ru", "O", "O", "O", "O", "Ru", "Ru"], "cartesian_positions_angstrom": [[5.782, 7.385, -14.814], [2.544, 7.385, -14.814], [4.247, 1.522, -14.398], [1.008, 1.523, -14.398], [0.915, 8.557, -14.45], [4.154, 8.557, -14.45], [0.972, 4.998, -14.048], [4.211, 4.998, -14.048], [2.563, 9.696, -13.99], [5.802, 9.696, -13.99], [5.869, 1.08, -13.286], [2.63, 1.08, -13.286], [2.67, 2.97, -12.758], [5.909, 2.97, -12.758], [0.83, 7.832, -12.69], [4.068, 7.832, -12.69], [4.278, 4.095, -12.371], [1.039, 4.095, -12.371], [1.042, 0.666, -12.169], [4.281, 0.666, -12.169], [5.85, 5.286, -11.815], [2.611, 5.286, -11.815], [5.683, 7.313, -11.878], [2.444, 7.313, -11.878], [1.48, 10.344, -10.428], [4.719, 10.344, -10.428], [4.558, 3.355, -10.371], [1.319, 3.355, -10.371], [5.14, 8.396, -10.216], [1.901, 8.396, -10.216], [5.102, 5.199, -9.911], [1.863, 5.199, -9.911], [6.225, 2.552, -9.539], [2.986, 2.552, -9.539], [6.323, 0.591, -9.442], [3.084, 0.591, -9.442], [0.279, 7.906, -9.223], [3.518, 7.906, -9.223], [0.242, 5.929, -9.144], [3.481, 5.929, -9.144], [6.385, 3.217, -7.592], [3.146, 3.217, -7.592], [6.424, 0.047, -7.535], [3.185, 0.047, -7.535], [0.072, 8.522, -7.388], [3.31, 8.522, -7.388], [0.068, 5.176, -7.33], [3.306, 5.176, -7.33], [1.568, 0.646, -6.572], [4.807, 0.646, -6.572], [4.777, 2.614, -6.607], [1.538, 2.614, -6.607], [1.687, 5.865, -6.472], [4.926, 5.865, -6.472], [1.691, 7.853, -6.495], [4.93, 7.853, -6.495], [4.856, 0.024, -4.692], [4.864, 8.494, -4.642], [4.86, 5.206, -4.622], [4.849, 3.232, -4.715], [1.617, 0.024, -4.692], [1.625, 8.494, -4.642], [1.622, 5.206, -4.622], [1.61, 3.232, -4.715], [3.239, 7.846, -3.74], [3.239, 5.866, -3.74], [3.239, 2.62, -3.74], [3.239, 0.64, -3.74], [6.478, 7.846, -3.74], [6.478, 5.866, -3.74], [6.478, 2.62, -3.74], [6.478, 0.64, -3.74], [6.478, 0.008, -1.87], [6.478, 8.479, -1.87], [6.478, 5.233, -1.87], [6.478, 3.253, -1.87], [3.239, 0.008, -1.87], [3.239, 8.479, -1.87], [3.239, 5.233, -1.87], [3.239, 3.253, -1.87], [4.858, 7.846, -0.935], [4.858, 5.866, -0.935], [4.858, 2.62, -0.935], [4.858, 0.64, -0.935], [1.619, 7.846, -0.935], [1.619, 5.866, -0.935], [1.619, 2.62, -0.935], [1.619, 0.64, -0.935], [1.619, 0.008, 0.935], [1.619, 8.479, 0.935], [1.619, 5.233, 0.935], [1.619, 3.253, 0.935], [4.858, 0.008, 0.935], [4.858, 8.479, 0.935], [4.858, 5.233, 0.935], [4.858, 3.253, 0.935], [6.478, 7.846, 1.87], [6.478, 5.866, 1.87], [6.478, 2.62, 1.87], [6.478, 0.64, 1.87], [3.239, 7.846, 1.87], [3.239, 5.866, 1.87], [3.239, 2.62, 1.87], [3.239, 0.64, 1.87], [3.239, 0.008, 3.74], [3.239, 8.479, 3.74], [3.239, 5.233, 3.74], [3.239, 3.253, 3.74], [6.478, 0.008, 3.74], [6.478, 8.479, 3.74], [6.478, 5.233, 3.74], [6.478, 3.253, 3.74], [1.618, 7.84, 4.643], [1.61, 5.86, 4.667], [1.626, 2.635, 4.718], [1.626, 0.659, 4.646], [4.856, 7.84, 4.643], [4.849, 5.86, 4.667], [4.864, 2.635, 4.718], [4.865, 0.659, 4.646], [1.507, 5.224, 6.525], [4.746, 5.224, 6.525], [4.779, 8.495, 6.486], [1.541, 8.495, 6.486], [4.946, 10.479, 6.513], [1.707, 10.479, 6.513], [4.953, 3.26, 6.622], [1.714, 3.26, 6.622], [3.329, 0.688, 7.392], [0.09, 0.688, 7.392], [6.4, 7.857, 7.392], [3.161, 7.857, 7.392], [3.121, 5.866, 7.449], [6.359, 5.866, 7.449], [3.346, 2.638, 7.605], [0.108, 2.638, 7.605], [6.217, 8.68, 9.169], [2.978, 8.68, 9.169], [2.876, 5.249, 9.306], [6.115, 5.249, 9.306], [3.488, 0.138, 9.299], [0.249, 0.138, 9.299], [3.606, 3.272, 9.532], [0.368, 3.272, 9.532], [5.123, 0.982, 9.939], [1.884, 0.982, 9.939], [4.453, 6.116, 10.066], [1.214, 6.116, 10.066], [4.612, 8.063, 10.083], [1.374, 8.063, 10.083], [2.065, 2.674, 10.797], [5.304, 2.674, 10.797], [5.636, 4.42, 11.596], [2.398, 4.42, 11.596], [4.068, 8.888, 11.778], [0.83, 8.888, 11.778], [0.516, 2.143, 11.886], [3.755, 2.143, 11.886], [4.094, 5.577, 12.036], [0.855, 5.577, 12.036], [2.466, 6.734, 12.404], [5.705, 6.734, 12.404], [2.416, 8.655, 12.933], [5.655, 8.655, 12.933], [2.325, 0.136, 13.262], [5.564, 0.136, 13.262], [3.981, 4.757, 13.747], [0.742, 4.757, 13.747], [3.906, 1.305, 13.656], [0.667, 1.305, 13.656], [0.79, 8.255, 14.064], [4.028, 8.255, 14.064], [5.536, 2.446, 14.143], [2.298, 2.446, 14.143], [5.592, 4.298, 14.827], [2.353, 4.298, 14.827], [5.61, 6.206, 15.351], [2.371, 6.206, 15.351], [3.966, 0.453, 15.408], [0.727, 0.453, 15.408], [4.001, 7.364, 15.77], [0.762, 7.364, 15.77], [3.973, 3.852, 15.934], [0.735, 3.852, 15.934], [5.612, 8.532, 16.158], [2.373, 8.532, 16.158], [5.592, 0.032, 16.54], [2.354, 0.032, 16.54], [5.609, 1.891, 17.191], [2.371, 1.891, 17.191], [3.976, 6.497, 17.506], [0.737, 6.497, 17.506], [3.994, 3.024, 17.681], [0.756, 3.024, 17.681], [3.97, 10.051, 17.66], [0.732, 10.051, 17.66], [5.608, 4.171, 18.131], [2.369, 4.171, 18.131], [5.595, 6.084, 18.637], [2.356, 6.084, 18.637]]}}], "notes_on_the_results": {"known_limit": "This design's search didn't favour stoichiometric faces."}, "run_times": ["structure search with the learned potential PET-MAD, 2 runs (200 to 211 atoms): 907 to 1,451 s each on 16 vCPUs (AMD EPYC, Intel Xeon).", "r²SCAN relaxation in our DFT code (200 atoms): 120 s on 16 vCPUs (AMD EPYC).", "r²SCAN single point in our DFT code (200 atoms): 934 s on 16 vCPUs (AMD EPYC)."]}